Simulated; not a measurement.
{"formula": "Rb2RuBr4F2", "space_group": "C2/m", "property": "orbital make-up of the electronic states", "method": {"name": "r²SCAN+rVV10, with Löwdin's projections of the states", "program": "our DFT code", "known_error": "In our tests on 61 crystals, our DFT code and VASP agreed within 0.05 eV on a centre and 1 point on a share nine times in ten, but another choice of orbitals often changes a share by 10 to 60% of itself, and typically moves a centre by 0.1 eV, or by 0.3 for an early metal's d and 0.7 for a metal's p."}, "notes": ["Our DFT code projects the states on free atoms' orbitals, made orthogonal by Löwdin's method, and our own script averages over energy, so counts and shares are approximate.", "A shell's centre is the mean energy of the middle 80% of its filled states, over all its element's atoms, and its marks are the means around their 10% and 90% points. Its count includes its share of the bonds, so a formally empty shell has one too.", "What a shell has below the lowest energy that is counted, as in the 2s bands of N, O and F, is left out, so its count can be short.", "Energies are from the valence-band top, and states are counted down to −12 eV, or −17 for Rb 4p. A shell may have gaps between its marks, so its centre is a mean and needn't be a level. Weight in a distant band can pull a mark far out, and the centre too.", "The shares of the highest filled and the lowest empty state are means over any states that are degenerate with them. Those within 0.3 eV can differ, since a flatter band nearby can outweigh that state.", "The rest of the states lies in shells that aren't named, such as most elements' outer s, or in no orbital, as between the atoms. Most metals' empty p shells aren't projected on, so their neighbours' counts and shares take in part of that weight.", "These states are calculated without spin–orbit coupling, which would split Br 4p and Rb 4p.", "The remaining notes are on the crystal's structure and ground state.", "Without a U, the gap in r²SCAN+rVV10 of a compound with moments on an open d shell can be several times too narrow.", "r²SCAN+rVV10 can choose the wrong magnetic order, or give one to a crystal that really has none."], "caution": "The crystal's structure or ground state is in some doubt; see the notes after the results.", "structure": {"cell": {"a": 11.826, "b": 7.335, "c": 7.286, "beta": 128.03}, "sites": [["Rb", "4i", 0.2506, 0, 0.6971], ["Ru", "2a", 0, 0, 0], ["Br", "8j", 0.034, 0.2411, 0.794], ["F", "4i", 0.1991, 0, 0.2515]], "relaxed_in": "r²SCAN+rVV10", "starting_structure": "a calculated one from the Alexandria database"}, "values": {"filled_shells": {"Rb 4p": {"electrons_per_atom": 6.0, "centre_eV": -9.71, "lower_mark_eV": -9.8, "upper_mark_eV": -9.7}, "Ru 4d": {"electrons_per_atom": 6.1, "centre_eV": -3.34, "lower_mark_eV": -6.1, "upper_mark_eV": -0.5}, "Br 4p": {"electrons_per_atom": 5.4, "centre_eV": -2.09, "lower_mark_eV": -4.1, "upper_mark_eV": -1.0}, "F 2p": {"electrons_per_atom": 5.5, "centre_eV": -4.68, "lower_mark_eV": -6.4, "upper_mark_eV": -2.4}}, "shares_within_0.3_eV_of_the_valence_band_top_percent": {"Ru 4d": 58, "Br 4p": 40, "the rest": 2}, "shares_within_0.3_eV_of_the_conduction_band_bottom_percent": {"Ru 4d": 74, "F 2p": 15, "Br 4p": 10, "the rest": 2}, "shares_of_the_highest_filled_state_percent": {"Ru 4d": 57, "Br 4p": 42, "the rest": 1}, "shares_of_the_lowest_empty_state_percent": {"Ru 4d": 75, "F 2p": 15, "Br 4p": 8, "the rest": 3}}, "ground_state": {"method": "r²SCAN+rVV10", "program": "our DFT code", "energy_above_hull_meV_per_atom": 20, "magnetic_order": "antiferromagnetic"}, "notes_on_the_results": {"notes": ["The highest energy at which Rb 4p holds most of the states is −9.64 eV, and the next band begins 2.80 eV above that.", "The remaining notes are on the crystal's structure and ground state.", "The ground state leaves out spin–orbit coupling, which is strong on Ru, and can change or remove the moments, and with them the order and any gap."]}, "run_times": {"this_property": ["Our DFT code, r²SCAN+rVV10 single point with density of states (18 atoms, 4×4×4 k-mesh, 384-point k-mesh for the density of states, spin-polarised): 67 s on 16 vCPUs (Intel Xeon)."]}}